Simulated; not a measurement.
{"formula": "Ca2Pt4GeAs3", "space_group": "P-4m2", "property": "electric field gradients and quadrupole couplings", "method": {"name": "r²SCAN", "program": "dft", "known_error": "In our tests on 74 crystals, 83 quadrupole couplings of various elements lay typically 10% from the measured ones, and within 25% four times in five, though small ones can be far off."}, "notes": ["The gradients are for atoms at rest. Vzz is the tensor's principal value of largest size. A coupling is the size of eQVzz/h, for the isotope's tabulated quadrupole moment Q (Stone, IAEA, INDC(NDS)-0833, 2021). A site's number counts its element's sites in the structure's order.", "Spin–orbit coupling is left out, which can move the gradients at and beside Pt. In our tests it moved some heavy elements' by next to nothing, and Bi's in Bi₂Se₃ by over half."], "caution": "Some of these results are doubtful; see the notes after them.", "structure": {"cell": {"a": 4.352, "c": 10.083}, "sites": [["Ca", "2g", 0, 0.5, 0.2468], ["Pt", "1a", 0, 0, 0], ["Pt", "1b", 0.5, 0.5, 0], ["Pt", "2g", 0, 0.5, 0.6254], ["Ge", "1c", 0.5, 0.5, 0.5], ["As", "1d", 0, 0, 0.5], ["As", "2g", 0, 0.5, 0.8672]], "relaxed_in": "r²SCAN", "starting_structure": "a calculated one from the Alexandria database"}, "values": {"sites": {"Ca": {"Vzz_1e21_V_per_m2": -0.42, "asymmetry": 0.36, "isotope": "43Ca", "quadrupole_coupling_size_MHz": 0.413, "highest_NQR_line_MHz": 0.087}, "Pt1": {"Vzz_1e21_V_per_m2": null}, "Pt2": {"Vzz_1e21_V_per_m2": null}, "Pt3": {"Vzz_1e21_V_per_m2": null}, "Ge": {"Vzz_1e21_V_per_m2": -7.69, "asymmetry": 0.0, "isotope": "73Ge", "quadrupole_coupling_size_MHz": 36.4, "highest_NQR_line_MHz": 6.07}, "As1": {"Vzz_1e21_V_per_m2": -6.01, "asymmetry": 0.0, "Vzz_axis": "along c", "isotope": "75As", "quadrupole_coupling_size_MHz": 45.2, "highest_NQR_line_MHz": 22.6}, "As2": {"Vzz_1e21_V_per_m2": -1.29, "asymmetry": 0.49, "Vzz_axis": "at right angles to c", "isotope": "75As", "quadrupole_coupling_size_MHz": 9.67, "highest_NQR_line_MHz": 5.02}}}, "ground_state": {"method": "r²SCAN", "program": "dft", "energy_above_hull_meV_per_atom": 123, "magnetic_order": "none"}, "notes_on_the_results": {"notes": ["In 10²¹ V/m², Vzz comes out as +1.69 (asymmetry 0.00) at Pt1, +0.13 (asymmetry 0.00) at Pt2 and −2.96 (asymmetry 0.10) at Pt3. That isn't given as a value, since it's what is left of large parts that cancel, on which our codes have disagreed.", "At As2, a coarser mesh of k-points changes the gradient by 6%.", "By Löwdin's projections, As1's p orbital along the axis of Vzz holds 1.28 electrons, and the two across it 1.12 each on average; As2's p orbital along the axis of Vzz holds 1.26 electrons, and the two across it 1.21 each on average. These counts move charge from anions to cations, so they compare only between sites with like neighbours, and to about 0.03 electron. In our tests an imbalance of under 0.2 electron followed the gradient poorly.", "At Ca and Ge, a coarser mesh of k-points may change the gradient by up to a quarter, or by 0.04 × 10²¹ V/m² where it is small."]}, "run_times": {"this_property": ["r²SCAN single point with electric field gradients (10 atoms, 2,028 k-points): 43 s on 16 vCPUs (Intel Xeon).", "r²SCAN single point with electric field gradients (10 atoms, 968 k-points): 73 s on 4 vCPUs (Intel Xeon).", "r²SCAN single point (10 atoms, 486 k-points): 70 s on 4 vCPUs (Intel Xeon).", "Together these used 21 vCPU-minutes."]}}